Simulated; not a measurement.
{"material": "amorphous Si₇₈Al₂₂ oxynitride with 60% N", "nominal_atomic_percent": {"Al": 8.97, "N": 35.55, "O": 23.7, "Si": 31.79}, "how_its_cells_were_made": "The learned potential PET-MAD-S 1.6 cooled 6 melts of about 98 atoms (starting temperature 3800 to 4400 K) at 84 to 96 K/ps, with its pressure corrected to DFT's, to 45% of their starting temperature, and then to 300 K in a few ps. VASP, in r²SCAN+rVV10 without spin, then relaxed each glass's atoms and volume at 0 K. Springs kept the hot anions from pairing. So fast a quench leaves more disorder than a real glass has, and the composition may really crystallise or unmix.", "cells": 6, "density": {"method": "The volume that VASP's r²SCAN+rVV10 gave after the learned potential's quench.", "known_error": "It was 4% from the measured density (root mean square) in 45 oxide glasses and dense films.", "g_per_cm3": 2.9}, "thermal_conductivity": {"method": "Calculated by the harmonic theory of Allen and Feldman, in r²SCAN+rVV10 without spin, by our plane-wave PAW DFT code. That relaxed each cell's atoms again at its volume, to 0.003 eV/Å, and found its force constants by perturbation theory, at 500 eV and Γ. They were interpolated to 4×4×4 wavevectors, with the long-ranged forces of the Born charges. A mode's diffusivity sums its couplings to the others by the heat flux, and we gave that sum's delta function a Gaussian's standard deviation of 1.7 to 1.8 meV, which is four spacings of the lower half of the modes. The modes have Bose–Einstein statistics, and the structure is frozen at every temperature. Anharmonicity, the long free paths of sound waves, any electrons' heat and a film's interfaces are left out.", "known_error": "It usually reads low, and it failed its check on films. For about 55 bulk oxide glasses at room temperature, it gave a median 0.8 of the measured value, and 0.65 to 1.1 for eight in ten. About a quarter of those were measured as diffusivities, which we multiplied by our own heat capacities. For 19 oxide and nitride films the median was 0.8 too, but that range was 0.5 to 1.6, and it predicted the changes between one laboratory's films no better than assuming none. In–Zn and In–Ga–Zn oxides read 0.45 to 0.75, and no oxide of Hf or Zr could be checked. Other temperatures are nearly unchecked, and the cold values can be much lower still, as Si₃N₄'s was at 100 K.", "numerical_tests": "In tests on three to fourteen oxide cells each, other k-points, a higher cutoff or HSE06 moved the value at 300 K by under 2%. Twice the atoms moved Al₂O₃'s by 2%, and SiO₂'s by −1 ± 8%. VASP's force constants, with our own sum, agreed within 3% in two cells.", "cautions": ["Some of these results are doubtful; see the notes after them."], "at_300_k_w_per_m_k": 1.27, "its_standard_error_over_the_cells": 0.01, "by_cell_at_300_k_w_per_m_k": {"1": 1.22, "2": 1.3, "3": 1.28, "4": 1.29, "5": 1.25, "6": 1.25}, "thermal_diffusivity_at_300_k_mm2_per_s": 0.611, "by_temperature_w_per_m_k": {"100 K": 0.484, "150 K": 0.767, "200 K": 0.983, "250 K": 1.14, "300 K": 1.27, "400 K": 1.43, "500 K": 1.53, "600 K": 1.59}, "notes_on_the_results": {"cautions": ["In cells 2, 3 and 5, halving or doubling the Gaussian changes the value at 100 K by 11 to 16%."]}}, "minimum_thermal_conductivity": {"method": "Cahill and Pohl's formula, for comparison, with the speeds of sound from Voigt's averages of VASP's r²SCAN+rVV10 elastic constants. For those a learned potential proposed how the ions follow a strain.", "known_error": "For about 75 oxides and nitrides, the value at 300 K was a median 1.0 times the measured one, and 0.7 to 1.6 for eight in ten. Such cells' Young's moduli average about a fifth under the measured ones, so the speeds are probably a tenth low.", "longitudinal_and_transverse_speeds_km_per_s": [8.6, 4.95], "at_300_k_w_per_m_k": 1.5, "at_high_temperature_w_per_m_k": 2.0}, "thermodynamics": {"method": "Our harmonic sums over the same r²SCAN+rVV10 modes of our DFT code, at constant volume.", "known_error": "They weren't checked against measurements. They leave out anharmonicity, expansion, the glass transition and the configurational entropy.", "heat_capacity_j_per_g_k": {"100 K": 0.193, "150 K": 0.349, "200 K": 0.49, "250 K": 0.612, "300 K": 0.715, "400 K": 0.868, "500 K": 0.969, "600 K": 1.04}, "vibrational_entropy_at_300_k_j_per_k_and_mole_of_atoms": 11.4, "zero_point_energy_mev_per_atom": 106.0}, "vibrations": {"method": "Our sums over the same harmonic r²SCAN+rVV10 modes and Allen–Feldman diffusivities of our DFT code, with the cells pooled. A participation ratio is 1 where all atoms share a mode's energy equally.", "known_error": "They weren't checked against measurements. In four cells of various glasses, VASP's wavenumbers agreed within about 5 cm⁻¹ (root mean square). So small a cell describes the lowest band poorly, and overstates a localised mode's participation ratio.", "columns": ["per cent of the modes", "their mean diffusivity in mm²/s", "per cent of the conductivity at 300 K", "their mean participation ratio at Γ", "per cent of the infrared intensity at Γ, by the Born charges of every cell"], "by_wavenumber_per_cm": {"0 to 100": [1.6, 1.773, 8.1, 0.28, 0.2], "100 to 200": [9.0, 0.871, 21.2, 0.45, 0.8], "200 to 300": [12.5, 0.728, 22.9, 0.46, 1.8], "300 to 400": [13.5, 0.65, 19.8, 0.48, 3.8], "400 to 500": [11.7, 0.519, 12.0, 0.47, 7.5], "500 to 600": [8.4, 0.46, 6.4, 0.42, 6.8], "600 to 700": [8.7, 0.358, 4.2, 0.35, 7.3], "700 to 800": [8.2, 0.231, 2.0, 0.3, 12.7], "800 to 900": [7.5, 0.209, 1.3, 0.21, 20.1], "900 to 1000": [7.4, 0.216, 1.0, 0.19, 18.3], "1000 to 1100": [6.6, 0.239, 0.7, 0.18, 13.7], "1100 to 1200": [4.0, 0.217, 0.3, 0.1, 5.6], "1200 to 1300": [0.8, 0.108, 0.0, 0.04, 1.2], "1300 to 1400": [0.1, 0.023, 0.0, 0.02, 0.2]}}, "dielectric_response": {"method": "Perturbation theory in r²SCAN+rVV10 by our DFT code, on a shifted 2×2×2 mesh, with the ions' part from the harmonic modes at Γ. One soft mode can dominate that part in a cell, so these are medians over every cell.", "known_error": "These weren't themselves checked against measurements. In 356 oxide cells both constants were a median 2% above those of a method in VASP, whose static constant erred by about 25% against measured oxides. That one was 1.6 to 1.8 times too high for five of nine films with much La or Zr, and only 0.4 to 0.6 of the four highest measured constants, those of Nb₂O₅, SrTa₂O₆, LaLuO₃ and a bismuth borate.", "electronic_dielectric_constant": 3.44, "static_dielectric_constant": 7.61, "mean_born_charges_e": {"Al": 2.84, "N": -2.28, "O": -1.95, "Si": 3.22}}, "run_times": ["r²SCAN+rVV10 relaxation, perturbation theory with a field and Allen–Feldman sums in our DFT code, 6 runs (96 to 101 atoms): 291 to 382 s each on 16 vCPUs (AMD EPYC)."]}